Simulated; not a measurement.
{"formula": "ZrTe2", "space_group": "P-3m1", "property": "core-level shift in X-ray photoemission", "of": {"line": "Te 3d", "reference": "NiTe₂, in space group 164"}, "method": {"name": "r²SCAN without spin–orbit coupling, with a core electron lifted to the Fermi level on one atom in a supercell of 54 atoms, and the valence electrons relaxed (ΔSCF). Our own script subtracts the reference crystal's result", "program": "VASP 6.6.1", "known_error": "In our tests on 43 lines of metals it missed the measured shifts by 0.3 eV on average, and Pd's and Pt's in intermetallics were about 0.6 too high."}, "notes": ["A positive shift is a higher binding energy than the reference's. The initial-state part is from the level's depth in the ground state, and the screening part is positive where the hole is screened less well than in the reference. Satellites, vibrations and surfaces are left out.", "The level's depth is from the crystal's own cell, and the screening part from two runs of the supercell with the same settings, with the hole and without. There the hole's atom is a species of its own, and the others may have softer PAW files.", "The reference was calculated at its measured structure."], "values": {"binding_energy_from_the_fermi_level_eV": 572.1, "binding_energy_shift_eV": -0.52, "initial_state_part_eV": -1.1, "screening_part_eV": 0.58, "counted_from": "the Fermi level", "reference_counted_from": "the Fermi level"}, "structure": {"cell": {"a": 3.991, "c": 6.723}, "sites": [["Zr", "1a", 0, 0, 0], ["Te", "2d", "1/3", "2/3", 0.2631]], "relaxed_in": "r²SCAN+rVV10", "starting_structure": "a calculated one from the Materials Project"}, "ground_state": {"method": "r²SCAN+rVV10", "program": "our DFT code", "energy_above_hull_meV_per_atom": 0, "magnetic_order": "none"}, "notes_on_the_results": {"notes": ["The remaining notes are on the crystal's structure and ground state.", "Spin–orbit coupling takes the ground state's density of states at the Fermi level from 0.20 to 0.26 per eV per atom."]}, "run_times": {"this_property": ["VASP, r²SCAN ground state with its core levels, 2 runs (3 atoms): 51 s (2,890 k-points) and 87 s (3,757 k-points) on 16 vCPUs (AMD EPYC).", "VASP, r²SCAN ΔSCF core-level binding energy from a ground state and a core-hole run, 2 runs (54 atoms): 5.6 min (18 k-points) and 10 min (25 k-points) on 16 vCPUs.", "Together these used 4.8 vCPU-hours.", "Its runs, timed or not, include those on its reference."]}}